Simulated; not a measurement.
{"formula": "K2CaNpF8", "space_group": "I-4m2", "property": "band gap", "method": {"name": "HSE06, without phonons or spin–orbit coupling", "program": "dft", "known_error": "We have no test on such magnets, and in our tests on four magnetic dioxides of actinides HSE06 missed the measured gap by 0.3 eV on average."}, "notes": ["The least direct gap is taken within one spin.", "Spin–orbit coupling, which is left out, splits a partly filled f shell, and may change this gap markedly.", "Coordinates of k are in the reciprocal axes of the conventional cell.", "The remaining notes are on the crystal's structure and ground state.", "A partly filled 5f shell has several states in r²SCAN, and a calculation can end in one that is up to 0.1 eV per atom above the lowest, with another gap and another ranking of the magnetic orders.", "The ground state's moments on neptunium are the spins alone, without the orbital moments that spin–orbit coupling brings. The real moments on neptunium, and their order, may be quite different, or they may vanish.", "r²SCAN puts the filled 5f levels of neptunium too high and the empty ones too low, so the real gap may be much wider than r²SCAN's, as it was by 1.5 to 2 eV in our tests of three dioxides.", "r²SCAN can choose the wrong magnetic order, or give one to a crystal that really has none."], "caution": "The crystal's structure or ground state is in some doubt; see the notes after the results.", "values": {"band_gap_eV": 4.13, "gap_type": "indirect, but nearly direct", "valence_top_at": "zone-boundary point k = (0.5, 0.5, 0)", "conduction_bottom_at": "zone-boundary point k = (0, 0, 1)", "least_direct_gap_eV": 4.16, "least_direct_gap_at": "zone-boundary point k = (0.5, 0.5, 0)", "band_gap_with_spin_orbit_eV": null}, "structure": {"cell": {"a": 5.832, "c": 10.968}, "sites": [["K", "2a", 0, 0, 0], ["K", "2c", 0, 0.5, 0.25], ["Ca", "2b", 0, 0, 0.5], ["Np", "2d", 0, 0.5, 0.75], ["F", "16j", 0.2114, 0.2612, 0.6289]], "relaxed_in": "r²SCAN", "starting_structure": "a calculated one from the Alexandria database"}, "ground_state": {"method": "r²SCAN", "program": "dft", "energy_above_hull_meV_per_atom": 29, "band_gap_eV": 1.77, "band_gap_with_spin_orbit_eV": 1.54, "magnetic_order": "ferromagnetic", "kind_of_order_is_decided_in_this_method": false}, "notes_on_the_results": {"notes": ["Both edges belong to the majority spin.", "HSE06 with spin–orbit coupling isn't set up here for magnets. The change that the coupling makes in r²SCAN would leave a gap of 3.91 eV, but what it does to this partly filled shell there needn't hold in HSE06.", "The remaining notes are on the crystal's structure and ground state.", "The magnetic order is undecided, since the lowest states are too close to rank with confidence."]}, "run_times": {"this_property": ["HSE06 single point with band energies, 2 runs (12 atoms, 75 k-points, bands at 6 k-points, spin-polarised): 2.8 to 3.7 min each on 16 vCPUs (Intel Xeon).", "PBEsol+U single point, 2 runs (12 atoms, 16 k-points, spin-polarised): 11 to 14 s each on 4 vCPUs (Intel Xeon).", "PBEsol+U search for the lowest filling of the orbitals (12 atoms, 16 k-points, spin-polarised, light settings): 24 s on 4 vCPUs (Intel Xeon).", "Together these used 1.8 vCPU-hours."]}}